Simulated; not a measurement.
{"formula": "VCoCuAl", "space_group": "F-43m", "property": "relaxed structure and formation energy", "method": {"name": "r²SCAN", "program": "dft", "known_error": "On magnetic metals in our tests, it missed measured formation enthalpies by 0.08 eV per atom and volumes by 2% on average. Its competing phases and elements may have used any of our builds. Put on one zero, their energies agreed within 0.13 meV per atom in nine of ten, but about one magnetic run in fifty ended in another state."}, "notes": ["A learned potential took the relaxation's first steps, and DFT finished it. No distortion of lower symmetry was looked for, except any that an order of spins or orbitals brings, so the crystal may be unstable against one.", "The hull is built from a list of measured and predicted phases of these elements, in the same method. Most of those were relaxed by a learned potential and then loosely by DFT, which in a few left the potential's cell as it was.", "In our tests the cohesive energies of 22 transition metals missed by 0.4 eV per atom on average, and a compound carries its elements' errors in proportion.", "Our list of phases has no other structure of this formula, so none was compared.", "r²SCAN puts the magnetic metals Cr, Fe and Co too low in energy beside many of their compounds, so one that has been made can seem unstable, most of all where that element is among its competing phases. In our tests, the formation energies of CoSb, Co₂P, Zr₂Co, HfCo₂, FeGe, FeSi and Cr₃Si lay about 0.1 to 0.2 eV per atom above measured ones, but those of Pt's alloys with Cr or Fe (CrPt₃, FePt, FePt₃ and Fe₃Pt) lay about as far below.", "r²SCAN can give a metal moments that are too large, or that the real one lacks, and can choose the wrong order."], "caution": "Some of these results are doubtful; see the notes after them.", "structure": {"cell": {"a": 5.789}, "sites": [["V", "4a", 0, 0, 0], ["Co", "4c", 0.25, 0.25, 0.25], ["Cu", "4d", 0.75, 0.75, 0.75], ["Al", "4b", 0.5, 0.5, 0.5]], "relaxed_in": "r²SCAN", "before_relaxation": {"source": "a calculated one from the Alexandria database", "space_group": "F-43m", "cell": {"a": 5.823}, "sites": [["V", "4a", 0, 0, 0], ["Co", "4c", 0.25, 0.25, 0.25], ["Cu", "4d", 0.75, 0.75, 0.75], ["Al", "4b", 0.5, 0.5, 0.5]]}}, "values": {"formation_energy_eV_per_atom": -0.217, "energy_above_hull_meV_per_atom": 115, "cohesive_energy_eV_per_atom": 4.44, "band_gap_eV": 0.0, "states_at_fermi_level_per_eV_per_atom": 0.18, "unenhanced_sommerfeld_coefficient_mJ_per_K2_per_mol_of_atoms": 0.43, "density_g_per_cm3": 6.86, "volume_Å3_per_atom": 12.13, "magnetic_order": "antiferromagnetic", "kind_of_order_is_decided_in_this_method": true, "net_moment_μB_per_formula_unit": 0.0, "dimensions_of_bonding": 3, "is_polar": false, "nearest_neighbours_Å": {"Co–Al": 2.51, "V–Co": 2.51, "V–Cu": 2.51}, "neighbours": {"V": "4 Co at 2.51 Å, 4 Cu at 2.51 Å and 6 Al at 2.89 Å", "Co": "4 V at 2.51 Å, 4 Al at 2.51 Å and 6 Cu at 2.89 Å", "Cu": "4 V at 2.51 Å, 4 Al at 2.51 Å and 6 Co at 2.89 Å", "Al": "4 Co at 2.51 Å, 4 Cu at 2.51 Å and 6 V at 2.89 Å"}, "lowest_mixture_of_other_formulas": [{"formula": "Co2VAl", "space_group": "Fm-3m", "share_of_atoms": 0.5, "formation_energy_eV_per_atom": -0.439, "structure_is_from": "the Materials Project"}, {"formula": "Cu3Al", "space_group": "Pmmn", "share_of_atoms": 0.333, "formation_energy_eV_per_atom": -0.199, "structure_is_from": "the Materials Project"}, {"formula": "V3Al", "space_group": "Fm-3m", "share_of_atoms": 0.167, "formation_energy_eV_per_atom": -0.278, "structure_is_from": "our own calculations"}], "energy_above_that_mixture_meV_per_atom": 115}, "notes_on_the_results": {"notes": ["The states at the Fermi level are averaged over about 0.1 eV. Its bands overlap so little that this average may be what gives it most of them, so they and the Sommerfeld coefficient are only rough.", "The formation energy is relative to bcc V, ferromagnetic fcc Co (lower in r²SCAN than its usual form), fcc Cu and fcc Al.", "In its magnetic order, a distortion strains the crystal by up to 0.3% and shifts atoms by up to 0.01 Å, which is averaged out in the structure that is given.", "Any gap is under 0.05 eV, as the valence and conduction bands touch or nearly do."]}, "run_times": {"relaxation_and_ground_state": ["The learned potential PET-OMat, first guess at the structure, which DFT may not use (4 atoms): 10 s on 4 vCPUs (AMD EPYC).", "r²SCAN single point (4 atoms, 6×6×6 k-mesh, spin-polarised): 20 s on 4 vCPUs (AMD EPYC).", "r²SCAN relaxation (4 atoms, 9×9×9 k-mesh, spin-polarised, 5 steps): 13 s on 4 vCPUs (AMD EPYC).", "r²SCAN relaxation, 2 runs (spin-polarised): 8 s (4 atoms, 16×16×16 k-mesh, 4 steps) and 13 s (8 atoms, 500 k-points, 6 steps) on 16 vCPUs (AMD EPYC).", "r²SCAN single point, 10 runs (light settings): from 5 s (4 atoms, 9×9×9 k-mesh) to 39 s (16 atoms, 6×6×6 k-mesh, spin-polarised) on 4 vCPUs (AMD EPYC), summing to 3.0 min.", "r²SCAN single point (8 atoms, 2,048 k-points, spin-polarised): 18 s on 16 vCPUs (AMD EPYC).", "r²SCAN single point with band energies, 5 runs (8 atoms, 2,048 k-points, spin-polarised): from 13 s (bands at 15 k-points) to 51 s (bands at 213 k-points) on 16 vCPUs, summing to 2.3 min.", "Together these used 62 vCPU-minutes."]}}